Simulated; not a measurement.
{"formula": "Sr2Pd4GeP3", "space_group": "P-4m2", "property": "electric field gradients and quadrupole couplings", "method": {"name": "r²SCAN", "program": "dft", "known_error": "In our tests on 74 crystals, 83 quadrupole couplings of various elements lay typically 10% from the measured ones, and within 25% four times in five, though small ones can be far off."}, "notes": ["The gradients are for atoms at rest. Vzz is the tensor's principal value of largest size. A coupling is the size of eQVzz/h, for the isotope's tabulated quadrupole moment Q (Stone, IAEA, INDC(NDS)-0833, 2021). A site's number counts its element's sites in the structure's order."], "caution": "Some of these results are doubtful; see the notes after them.", "values": {"sites": {"Sr": {"Vzz_1e21_V_per_m2": 1.47, "asymmetry": 1.0, "isotope": "87Sr", "quadrupole_coupling_size_MHz": 10.8, "highest_NQR_line_MHz": 1.65}, "Pd1": {"Vzz_1e21_V_per_m2": null}, "Pd2": {"Vzz_1e21_V_per_m2": null}, "Pd3": {"Vzz_1e21_V_per_m2": null}, "Ge": {"Vzz_1e21_V_per_m2": -13.6, "asymmetry": 0.0, "Vzz_axis": "along c", "isotope": "73Ge", "quadrupole_coupling_size_MHz": 64.3, "highest_NQR_line_MHz": 10.7}, "P1": {"Vzz_1e21_V_per_m2": -4.07, "asymmetry": 0.0}, "P2": {"Vzz_1e21_V_per_m2": -1.32, "asymmetry": 0.81}}}, "structure": {"cell": {"a": 4.296, "c": 9.999}, "sites": [["Sr", "2g", 0, 0.5, 0.2484], ["Pd", "1a", 0, 0, 0], ["Pd", "1b", 0.5, 0.5, 0], ["Pd", "2g", 0, 0.5, 0.6293], ["Ge", "1c", 0.5, 0.5, 0.5], ["P", "1d", 0, 0, 0.5], ["P", "2g", 0, 0.5, 0.8718]], "relaxed_in": "r²SCAN", "starting_structure": "a calculated one from the Alexandria database"}, "ground_state": {"method": "r²SCAN", "program": "dft", "energy_above_hull_meV_per_atom": 74, "magnetic_order": "none"}, "notes_on_the_results": {"notes": ["In 10²¹ V/m², Vzz comes out as +3.17 (asymmetry 0.00) at Pd1, +1.98 (asymmetry 0.00) at Pd2 and +3.19 (asymmetry 0.50) at Pd3. That isn't given as a value, since it's what is left of large parts that cancel, on which our codes have disagreed.", "By Löwdin's projections, Ge's p orbital along the axis of Vzz holds 1.07 electrons, and the two across it 0.80 each on average. These counts move charge from anions to cations, so they compare only between sites with like neighbours, and to about 0.03 electron. In our tests such counts followed large changes of a gradient, but not always those of about 10%.", "At Sr, P1 and P2, a coarser mesh of k-points may change the gradient by up to a quarter, or by 0.04 × 10²¹ V/m² where it is small.", "Where the asymmetry is near 1, Vzz's sign and axis say little."]}, "run_times": {"this_property": ["r²SCAN single point with electric field gradients (10 atoms, 2,250 k-points): 30 s on 16 vCPUs (AMD EPYC).", "r²SCAN single point with electric field gradients (10 atoms, 1,024 k-points): 51 s on 4 vCPUs (AMD EPYC).", "r²SCAN single point (10 atoms, 486 k-points): 43 s on 4 vCPUs (AMD EPYC).", "Together these used 14 vCPU-minutes."]}}